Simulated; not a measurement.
{"formula": "Ba2ScAsO6", "space_group": "Fm-3m", "property": "band gap under pressure", "method": {"name": "r²SCAN, from cells of slightly less and more volume with the shape and atoms relaxed, at 0 K", "program": "dft", "known_error": "In our tests of r²SCAN on nine mostly stiff crystals without moments, the gap's dE/d ln V was on average 1.0 eV from the measured one and its dE/dP 7 meV per GPa, though a soft crystal's error per GPa can be many times that."}, "notes": ["The remaining notes are on the crystal's structure and ground state.", "The gap in r²SCAN is typically 20 to 30% too narrow, by our tests."], "values": {"gap_slope_with_pressure_meV_per_GPa": 51.0, "gap_slope_with_log_volume_eV": -8.27, "least_direct_gap_slope_with_log_volume_eV": -8.31, "hydrostatic_bulk_modulus_GPa": 162}, "structure": {"cell": {"a": 8.005}, "sites": [["Ba", "8c", 0.25, 0.25, 0.25], ["Sc", "4a", 0, 0, 0], ["As", "4b", 0.5, 0.5, 0.5], ["O", "24e", 0.2661, 0, 0]], "relaxed_in": "r²SCAN", "starting_structure": "a calculated one from the Open Quantum Materials Database"}, "ground_state": {"method": "r²SCAN", "program": "dft", "energy_above_hull_meV_per_atom": 78, "band_gap_eV": 3.43, "magnetic_order": "none"}, "notes_on_the_results": {"notes": ["With 2% less and more volume (steps of 0.02 in ln V), and the shape and atoms relaxed, the pressure changes by +3.39 and −3.09 GPa, which is a bulk modulus of 162 GPa.", "The r²SCAN gap changes by +168 meV when squeezed and by −163 meV when stretched, so dE/d ln V is −8.27 eV and dE/dP is 51.0 meV per GPa.", "The least direct gap changes by +168 meV when squeezed and by −164 meV when stretched, so its dE/d ln V is −8.31 eV and its dE/dP is 51.2 meV per GPa."]}, "run_times": {"this_property": ["r²SCAN relaxation in a fixed cell, 3 runs (10 atoms, 7×7×7 k-mesh): from 8 s (1 step) to 11 s (3 steps) on 4 vCPUs (AMD EPYC), summing to 30 s.", "r²SCAN single point with band energies, 3 runs (10 atoms, 4×4×4 k-mesh, bands at 23 k-points): 6 to 7 s each on 4 vCPUs (AMD EPYC), summing to 20 s.", "Together these used 3.3 vCPU-minutes."]}}